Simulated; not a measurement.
{"formula": "CaAgPO4", "space_group": "Cmcm", "property": "lattice thermal conductivity", "of": {"temperature_K": 300}, "method": {"name": "harmonic phonons by finite displacements in r²SCAN", "program": "Our DFT code for the forces and phonopy 4.13 for the interpolation, with our own scripts for the force constants and sums", "known_error": "In our tests of r²SCAN, 11 of 136 crystals with a measured structure had an imaginary mode, and in 7 crystals whose lowest mode was at 20i to 73i cm⁻¹, VASP's lay within 9 cm⁻¹ of it."}, "notes": ["Wavevectors q are in the reciprocal axes of the conventional cell. After ≡ comes the shortest equivalent one.", "The remaining notes are on the crystal's structure and ground state.", "r²SCAN puts Cu's and Ag's filled d levels too high, so such a compound's gap is typically 0.8 to 1.5 eV too narrow, and can close."], "values": {"conductivity_W_per_m_K": null}, "structure": {"cell": {"a": 5.625, "b": 9.147, "c": 6.992}, "sites": [["Ag", "4c", 0, 0.3144, 0.25], ["Ca", "4a", 0, 0, 0], ["P", "4c", 0, 0.6554, 0.25], ["O", "8f", 0, 0.2467, 0.5721], ["O", "8g", 0.2236, 0.5541, 0.25]], "relaxed_in": "r²SCAN", "starting_structure": "a calculated one, made by putting other elements into a structure from the Materials Project or the Crystallography Open Database and relaxing it with the learned potential PET-OMat"}, "ground_state": {"method": "r²SCAN", "program": "our DFT code", "energy_above_hull_meV_per_atom": 21, "magnetic_order": "none"}, "notes_on_the_results": {"notes": ["No conductivity was calculated, since the Boltzmann equation needs every phonon to be real.", "There are imaginary modes at 1 of the 6 wavevectors that were calculated. The lowest calculated mode is 23i cm⁻¹ at the zone-boundary point q = (1, 0, 0) ≡ (0, 1, 0). It has 68% of its kinetic energy on Ag and 22% on O, and moves the atoms mostly along c. So the crystal would probably distort at 0 K, unless zero-point motion prevents it. Heat can make such a structure stable, which harmonic phonons can't show."]}, "run_times": {"this_property": ["Our DFT code, r²SCAN single point (14 atoms, 128 k-points): 18 s on 4 vCPUs (AMD EPYC).", "Our DFT code, r²SCAN single point, 63 runs: from 7 s (14 atoms, 128 k-points) to 27 s (28 atoms, 64 k-points) on 16 vCPUs, summing to 17 min.", "Our DFT code, r²SCAN DFPT permittivity and Born charges with their ground state (14 atoms, 60 k-points, further k-points of its own for the field's response): 12 s on 16 vCPUs (AMD EPYC).", "phonopy, phonon spectrum and thermal properties from given force constants (14 atoms): 4 s on 4 vCPUs (Intel Xeon).", "phonopy, phonon density of states from given force constants (14 atoms): 2 s on 4 vCPUs (Intel Xeon).", "Together these used 4.6 vCPU-hours."]}}